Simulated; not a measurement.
{"formula": "C26H6F4N4S4", "space_group": "P-1", "property": "refractive index and optical absorption", "method": {"name": "r²SCAN+rVV10 by independent particles, moved to HSE06's gap, without excitons, local fields, phonons or spin–orbit coupling", "program": "dft", "known_error": "In our tests on three crystals of molecules or rare-gas atoms the refractive index was 6 to 9% too high, partly because their relaxed cells are denser than the measured ones."}, "notes": ["Local fields, which are strong in a molecule or a molecular ion, would lower the index most along its bonds, and can halve the birefringence.", "The onsets rest on HSE06's gap, which is too narrow in such crystals, and leave out excitons, which lower a real edge and so take back much of that error, or reverse it. In our two tests, that gap lay 0.3 and 0.4 eV above the measured edge of absorption.", "Coordinates of k are in the reciprocal axes of the conventional cell."], "caution": "Some of these results are doubtful; see the notes after them.", "values": {"refractive_index_at_long_wavelengths": 2.6, "electronic_permittivity": 7.04, "refractive_index_at_589_nm": 1.24, "refractive_index_at_589_nm_by_polarisation": {"at 44° from c": 0.5, "at 24° from a": 1.0, "at 33° from b": 2.24}, "birefringence_at_long_wavelengths": 1.222, "birefringence_at_589_nm": 1.744, "abbe_number": null, "onset_of_direct_absorption_at_1_per_μm_eV": 0.72, "onset_above_band_gap_eV": 0.02, "onset_of_direct_absorption_at_10_per_μm_eV": 1.05, "direct_absorption_at_589_nm_per_μm": 24, "efficiency_of_an_ideal_solar_cell_0.5_μm_thick_by_direct_absorption_percent": 21.8}, "structure": {"cell": {"a": 7.628, "b": 7.768, "c": 9.337, "alpha": 99.32, "beta": 100.78, "gamma": 94.98}, "sites": [["C", "2i", 0.0256, 0.0551, 0.3708], ["C", "2i", 0.0358, 0.8348, 0.526], ["C", "2i", 0.0656, 0.8832, 0.3907], ["C", "2i", 0.1317, 0.7718, 0.2858], ["C", "2i", 0.1609, 0.8157, 0.1501], ["C", "2i", 0.1843, 0.6052, 0.3044], ["C", "2i", 0.2605, 0.4064, 0.9074], ["C", "2i", 0.2826, 0.2418, 0.9391], ["C", "2i", 0.3486, 0.1395, 0.8267], ["C", "2i", 0.3747, 0.2277, 0.7116], ["C", "2i", 0.4387, 0.1265, 0.5964], ["C", "2i", 0.4645, 0.9556, 0.6307], ["C", "2i", 0.4738, 0.1699, 0.4637], ["H", "2i", 0.2145, 0.5141, 0.9733], ["H", "2i", 0.2513, 0.199, 0.0369], ["H", "2i", 0.4513, 0.2976, 0.4361], ["N", "2i", 0.1906, 0.8384, 0.0369], ["N", "2i", 0.237, 0.4703, 0.3094], ["S", "2i", 0.3193, 0.4384, 0.7437], ["S", "2i", 0.4049, 0.9266, 0.7979], ["F", "2i", 0.0481, 0.1085, 0.2473], ["F", "2i", 0.0695, 0.6769, 0.5519]], "relaxed_in": "r²SCAN+rVV10", "starting_structure": "a measured one from the Crystallography Open Database"}, "ground_state": {"method": "r²SCAN+rVV10", "program": "dft", "energy_above_hull_meV_per_atom": 400, "magnetic_order": "none"}, "notes_on_the_results": {"notes": ["Every transition is moved up by 0.28 eV, which makes the least direct gap 0.72 eV, as in HSE06. The band gap in HSE06 is 0.70 eV, and without phonons nothing is absorbed between the two.", "The transition across r²SCAN+rVV10's least direct gap, at the zone-boundary point k = (0.5, 0, −0.5), is weak: its Kane energy 2|p|²/m is 0.15 eV, as a mean over polarisations. The first transition at that point whose mean Kane energy is 1 eV or more lies 1.03 eV higher.", "Some polarisation reaches 1 per μm at 0.72 eV, and each has done so by 2.94 eV. But they don't all reach it at once until 3.66 eV.", "Up to 8 eV, the mean ε₂, smoothed by 0.1 eV, has 8 peaks, of which the lowest in energy and the most prominent are 4.6 at 1.1 eV, 12 at 1.8 eV, 3.8 at 3.0 eV and 4.9 at 3.4 eV.", "Light of 589 nm lies above the direct gap, so the index there is the real part of a complex one, which we haven't tested and which can change fast with the wavelength. The mean index rises by 0.0708 from 656 to 486 nm, for an Abbe number of 3.2, which doesn't count, since the crystal absorbs at or near those wavelengths.", "The mean indices, the absorption, its onsets and the efficiency are from n and k averaged over the three principal polarisations, whose permittivities are the eigenvalues of the complex tensor. The electronic permittivity is the mean of those eigenvalues in the static limit, and so needn't be the mean index squared. At 589 nm the three polarisations have indices of 0.50, 0.99 and 2.24, and coefficients 4πk/λ of 69, 1.9 and 0.17 per μm. The onsets that are given for single polarisations are for linear ones, which needn't be these. Where the polarisations differ much, a real film or powder can be far from their mean, depending on its grains' size and orientation. For the first polarisation, ε₁ is negative, and a flat face would reflect 84% of the light, so the coefficient says how fast light dies away inside the crystal, and not how much of a beam is absorbed. Strong transitions at lower photon energies push at least one polarisation's ε₁ near or below zero there. Local fields and those transitions' lifetimes would move and weaken that resonance, so the values at this wavelength are only rough.", "Sunlight (AM1.5G) offers 60.5 mA/cm² above the band gap of 0.70 eV, of which a film 500 nm thick on a mirror, with no reflection at its front, absorbs 55.7. With only the radiative loss of a perfect absorber with that gap, a film's efficiency would be 21.8%.", "At photon energies where a polarisation has a negative ε₁ and an ε₂ under 0.05, it reflects light and hardly absorbs it, so its k counts as zero in the absorption, the onsets and the efficiency.", "The remaining notes are on the crystal's structure and ground state.", "Its volume ends 6% smaller than in the measured structure from which it began. The calculation leaves out thermal and zero-point expansion.", "In r²SCAN+rVV10, a gap as narrow as this crystal's is often half the real one, or less."]}, "run_times": {"this_property": ["HSE06 single point with band energies (44 atoms, 30 k-points, bands at 7 k-points): 36 s on 32 vCPUs (AMD EPYC).", "r²SCAN+rVV10 single point with independent-particle optics (44 atoms, 75 k-points, 211 bands, k·p interpolation between the k-points): 72 s on 16 vCPUs (AMD EPYC).", "r²SCAN+rVV10 single point with independent-particle optics (44 atoms, 75 k-points, 1 k-point for the optics, 50 empty bands): 48 s on 16 vCPUs (AMD EPYC).", "Together these used 51 vCPU-minutes."]}}